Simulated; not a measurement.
{"formula": "NiPt8Au2", "space_group": "C2/m", "property": "magnetocrystalline anisotropy and orbital moments", "method": {"name": "r²SCAN with spin–orbit coupling, in the projected form, by second variation, summed by tetrahedra", "program": "dft", "known_error": "On 20 ferromagnetic metals in our tests, given their measured structures and orders, it had the measured easy direction for 16 and the anisotropy constant within a factor of two for 10, but another order can reverse its sign. r²SCAN has no unique form for spins that can tilt. On 60 random magnets with small cells, in the DFT code but with smearing, older PAW data and coarser k-meshes, the spin–orbit part in its multicollinear form, which we trust less, differed from the projected form's by a median of 21%, and had the other sign for 6. In the projected form, second variation came within 10% of self-consistent runs for 56 of the 58 of those that had both."}, "notes": ["With so heavy an element, second variation can be a third off a self-consistent result.", "The anisotropy is for 0 K, and includes the dipolar energy. We haven't tested the orbital moments against measurements.", "An element's sites are numbered as they come in the structure.", "The remaining notes are on the crystal's structure and ground state.", "r²SCAN can give a metal moments that are too large, or that the real one lacks, and can choose the wrong order."], "structure": {"cell": {"a": 14.354, "b": 3.905, "c": 6.262, "beta": 105.35}, "sites": [["Ni", "2a", 0, 0, 0], ["Pt", "4i", 0.0858, 0, 0.4332], ["Pt", "4i", 0.1787, 0, 0.9114], ["Pt", "4i", 0.3722, 0, 0.8334], ["Pt", "4i", 0.4543, 0, 0.2752], ["Au", "4i", 0.2743, 0, 0.3644]], "relaxed_in": "r²SCAN", "starting_structure": "a calculated one from the Alexandria database"}, "values": {"anisotropy_constant_MJ_per_m3": 0.38, "anisotropy_energy_meV_per_magnetic_atom": 0.4, "easy_axis": "b", "hard_axis": "[1 0 −0.18]", "direction_is_clear_of_the_k_point_error": true, "spin_magnetisation_T": 0.17, "orbital_moments_μB": {"spins along b": {"Ni": 0.009, "Pt1": 0.045, "Pt2": 0.032, "Pt3": 0.057, "Pt4": 0.046, "Au": 0.003}, "spins along [0.15 0 1]": {"Ni": 0.019, "Pt1": 0.024, "Pt2": 0.029, "Pt3": 0.048, "Pt4": 0.05, "Au": 0.003}}}, "ground_state": {"method": "r²SCAN", "program": "dft", "energy_above_hull_meV_per_atom": 40, "magnetic_order": "ferromagnetic"}, "notes_on_the_results": {"notes": ["Spin–orbit coupling is added to the collinear state by second variation. In r²SCAN the spin moments within atomic spheres are Ni 1.26, Pt1 0.15, Pt2 0.12, Pt3 0.20, Pt4 0.19 μB.", "The easiest direction is b. Spins along [0.15 0 1] cost 0.399 meV per magnetic atom more, and along [1 0 −0.18], the hardest, 2.979. The barrier between the first two is K = 0.377 MJ/m³, to within about 0.063 from the k-points and how they are summed.", "In meV per magnetic atom, the energy along [0.15 0 1] less that along b is made of +0.330 from spin–orbit coupling in second variation with smearing, +0.065 from removing the smearing and +0.004 from the dipolar fields between the atoms (without a sample's shape). Half the change in each element's spin–orbit energy is Ni −0.116, Pt −0.024, Au −0.071. That splits what two elements cause together equally between them, and would add up to the first part if second order were exact. Here the shares add up to −0.211, which is far from it, so they are at best a rough guide to which element causes the anisotropy.", "Orbital moments are means over a site's atoms, projected on orthogonalised (Löwdin) atomic orbitals, in second variation, and positive where parallel to the atom's spin.", "The anisotropy field 2|K|/M would be 5.5 T and the hardness 4.02, but no field, magnetic hardness or energy product is given as a value where μ₀M is under 0.2 T.", "The dipolar part is summed over the spin density of the run without spin–orbit coupling. It leaves out each atom's field on itself, taking an atom to be all the points that lie nearest to it.", "In its projected form, r²SCAN sees the spin density only along the direction that is being tested, so a tilt of the spins away from that direction has no exchange field.", "By the DFT code's own check, second variation's spin–orbit part may be off even in sign, through terms of higher order in the coupling or too coarse a k-mesh.", "The finest k-mesh has 6,075 points. The directions' energies are summed on it by tetrahedra, which have no smearing but converge more slowly with the k-mesh. The density, the spin and orbital moments and the elements' shares have a Gaussian smearing of 0.1 eV. The PAW data and the cutoff, of 627 eV, are the defaults of the DFT code."]}, "run_times": {"this_property": ["r²SCAN single point (11 atoms, 225 k-points, spin-polarised): 45 s on 8 vCPUs (Intel Xeon).", "NumPy and SciPy, dipolar sum over the spin density: 5 s on 8 vCPUs (Intel Xeon).", "r²SCAN single point with force-theorem magnetic anisotropy, continued from the converged state, 2 runs (11 atoms, 225 k-points, spin-polarised): 5.8 min (1,800-point k-mesh for the non-self-consistent bands) and 13 min (6,075-point k-mesh for the non-self-consistent bands) on 8 vCPUs (Intel Xeon).", "Together these used 2.6 vCPU-hours."]}}